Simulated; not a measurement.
{"formula": "LaHO", "space_group": "P4/nmm", "property": "Seebeck coefficient against doping and temperature", "of": {"carriers": "holes"}, "method": {"name": "Boltzmann equation at a constant relaxation time, on r²SCAN's bands with spin–orbit coupling", "program": "The DFT code and BoltzTraP2 26.3.1", "known_error": "In our only tests with gaps over 1 eV in r²SCAN, on three oxides and TiCoSb, whose gaps reach 2.2 eV, it fell short of all 14 measured coefficients, typically by a third. Our checks add no k-points between the lines that a note describes, so a value can occasionally be off by several times what they show, above all where many bands cross near an edge, as in a supercell."}, "notes": ["Each mass is that of one parabolic band with as many holes and the same conductivity or Seebeck coefficient.", "The values without an axis are for grains of all orientations side by side.", "While one sign of carrier conducts, the coefficient depends on how the relaxation time changes with energy, and not on its length. The second set of values has scattering in proportion to the density of states, which in doped crystals missed measurements by more, nearly always falling short, and sometimes had the wrong sign.", "The highest power factor is sought among the dopings of 10¹⁷ to 10²¹ per cm³ that give the coefficient the carriers' own sign, and leave the Fermi level within 0.5 eV of the gap.", "Doping only moves the Fermi level in the static crystal's bands, which is crude at 10²¹ per cm³. Phonon drag and polarons are left out, and whether the crystal can be so doped or so heated isn't calculated.", "The remaining notes are on the crystal's structure and ground state.", "The gap in r²SCAN is typically 20 to 30% too narrow, by our tests."], "values": {"net_doping_per_cm3": [1e+18, 1e+19, 1e+20, 1e+21], "seebeck_coefficient_microvolt_per_K": {"300 K": [493, 298, 125, null], "600 K": [595, 398, 211, 77], "900 K": [664, 466, 273, 109]}, "seebeck_coefficient_with_scattering_by_density_of_states_microvolt_per_K": {"300 K": [438, 243, 73, null], "600 K": [525, 328, 138, -15], "900 K": [587, 389, 194, 21]}, "seebeck_coefficient_by_axis_microvolt_per_K": {"a": {"300 K": [496, 301, 130, null], "600 K": [608, 410, 225, 90], "900 K": [678, 480, 287, 120]}, "c": {"300 K": [489, 293, 118, 12], "600 K": [578, 381, 191, 46], "900 K": [641, 443, 249, 85]}}, "conductivity_over_relaxation_time_1e18_per_ohm_m_s": {"300 K": [0.026, 0.25, 2.3, 12], "600 K": [0.019, 0.19, 1.7, 9.7], "900 K": [0.013, 0.13, 1.2, 7.7]}, "conductivity_over_relaxation_time_by_axis_1e18_per_ohm_m_s": {"a": {"300 K": [0.021, 0.21, 1.9, 12], "600 K": [0.017, 0.17, 1.5, 10], "900 K": [0.012, 0.12, 1.1, 7.9]}, "c": {"300 K": [0.035, 0.34, 3.0, 10], "600 K": [0.024, 0.23, 2.1, 9.0], "900 K": [0.014, 0.14, 1.3, 7.1]}}, "fermi_level_below_the_valence_band_top_eV": {"300 K": [-0.08, -0.02, 0.06, 0.23], "600 K": [-0.24, -0.11, 0.02, 0.2], "900 K": [-0.42, -0.25, -0.06, 0.16]}, "conductivity_mass_in_electron_masses": {"300 K": [1.1, 1.1, 1.2, 2.4], "600 K": [1.5, 1.5, 1.6, 2.9], "900 K": [2.2, 2.2, 2.4, 3.7]}, "seebeck_mass_in_electron_masses": {"300 K": [1.0, 1.0, 1.0, null], "600 K": [1.1, 1.1, 1.1, 1.3], "900 K": [1.2, 1.2, 1.3, 1.3]}, "highest_power_factor_over_relaxation_time_1e10_W_per_m_K2_s": {"300 K": null, "600 K": 8.3, "900 K": 11}, "doping_at_that_power_factor_per_cm3": {"300 K": null, "600 K": 2e+20, "900 K": 4e+20}, "seebeck_coefficient_at_that_power_factor_microvolt_per_K": {"300 K": null, "600 K": 158, "900 K": 174}, "gap_of_these_bands_eV": 2.77}, "structure": {"origin_choice": 2, "cell": {"a": 8.074, "c": 5.713}, "sites": [["La", "2a", 0.75, 0.25, 0], ["La", "2c", 0.25, 0.25, 0.0581], ["La", "4e", 0, 0, 0.5], ["O", "8i", 0.25, 0.5139, 0.2588], ["H", "8i", 0.25, 0.0189, 0.7572]], "relaxed_in": "r²SCAN", "starting_structure": "a calculated one from the Materials Project"}, "ground_state": {"method": "r²SCAN", "program": "dft", "energy_above_hull_meV_per_atom": 0, "magnetic_order": "none"}, "notes_on_the_results": {"notes": ["The bands have a gap of 2.77 eV, against a gap of 2.77 eV without spin–orbit coupling. r²SCAN puts empty f bands too low and filled ones too high, so these results would be unreliable if the narrow f bands of La lay near a band edge, which this calculation doesn't tell.", "Within 0.3 eV of their top, the valence bands have maxima at Z (one valley). Valleys with a barrier of under 15 meV between them count as one. Where two bands cross, the interpolation can make the crossing look like a valley.", "The sums count the calculated bands' states within 1.2 eV of the band edges, with BoltzTraP2's limit on the Fermi function's argument (fd._FD_XMAX) set to 60. For the second set, our script finds the mean squared velocity at each energy in bins of 0.005 meV, on up to eight randomly shifted k-meshes.", "BoltzTraP2 interpolated the bands from 293 k-points that symmetry leaves distinct, and misses further points near the edges by about 1 meV. The crystal's lattice planes lie up to 8.1 Å apart, so each k-point near a band edge was put on a line of 20 across the zone, at right angles to those planes. As a check, the sums were repeated with lines of half as many, with other random shifts. That changes the given tables of Seebeck coefficients and conductivities by 4% or less, with a coefficient's size taken as at least 86 μV/K and at most 500. Any that it changes by over 5%, or doesn't give, is null, as is an axis's coefficient wherever its conductivity is. So is any mass or power factor that rests on one, or itself changes by over 10%, or whose best doping isn't settled."]}, "run_times": {"this_property": ["r²SCAN+SOC single point with band energies, 2 runs (24 atoms, 24 k-points): 45 s (bands at 24 k-points) and 1.8 min (bands at 72 k-points) on 16 vCPUs (Intel Xeon).", "r²SCAN+SOC single point with band energies (24 atoms, 24 k-points, bands at 239 k-points): 6.0 min on 16 vCPUs (Intel Xeon).", "BoltzTraP2, band interpolation and Boltzmann transport, 2 runs (24 atoms, 15 bands): 16 s (293 irreducible k-points) and 17 s (138 irreducible k-points) on 4 vCPUs (AMD EPYC).", "BoltzTraP2, band interpolation and search for valleys (24 atoms, 15 bands, 60 irreducible k-points): 1 s on 4 vCPUs (AMD EPYC).", "Together these used 2.3 vCPU-hours."]}}